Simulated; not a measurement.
{"formula": "CsBrF", "space_group": "I4/mmm", "property": "phonon spectrum", "method": {"name": "harmonic phonons by finite displacements in r²SCAN+rVV10", "program": "The DFT code for the forces and phonopy 4.13 for the interpolation, with our own scripts for the force constants and sums", "known_error": "In our tests of r²SCAN on insulators without moments, the highest optical frequency at Γ, without any longitudinal shift, was typically 1.3% from the measured one (91 crystals) and the entropy at 298 K 1.2% (62), with nine in ten within about 6 and 4%, but one soft polar mode was 30% too low."}, "notes": ["The force constants are from frozen waves at 10 distinct wavevectors, on a superlattice that is at least 11 Å across.", "The LO–TO splitting is from Born charges and ε∞ found by perturbation theory with r²SCAN.", "The optical frequencies at Γ are without the shift of the longitudinal modes.", "The sums over the modes are given whether or not the crystal survives to each temperature, and leave out anharmonicity and thermal expansion.", "An instability between the calculated wavevectors could be missed, as could a weak one to a uniform strain.", "The Debye temperature is that of a Debye spectrum with the same mean frequency, and can lie far from the usual one, which rests on the sound waves.", "The dispersion's lines are in the reciprocal axes of the conventional cell, and run from Γ up to the wave that doubles the primitive cell. A point with * is interpolated, which is least sure for the lowest branches, and can make a real mode imaginary. At ζ = 0 the longitudinal modes have their shift for that direction.", "Wavevectors q are in the reciprocal axes of the conventional cell.", "The remaining notes are on the crystal's structure and ground state.", "The gap of a halide in r²SCAN+rVV10 is typically 25 to 35% too narrow, by our tests."], "structure": {"cell": {"a": 4.238, "c": 19.89}, "sites": [["Cs", "4e", 0, 0, 0.1697], ["Br", "4e", 0, 0, 0.44], ["F", "4e", 0, 0, 0.3158]], "relaxed_in": "r²SCAN+rVV10", "starting_structure": "a calculated one from the Materials Project"}, "values": {"has_imaginary_modes": false, "highest_frequency_cm-1": 304, "optical_frequencies_at_gamma_cm-1": [31, 31, 67, 67, 78, 85, 101, 101, 139, 144, 144, 161, 161, 235, 279], "highest_longitudinal_frequency_at_gamma_cm-1": 287, "frequencies_at_zone_boundary_cm-1": {"q = (0, 0, 1)": [16, 16, 21, 21, 57, 62, 69, 69, 78, 101, 101, 146, 146, 159, 159, 241, 252, 304], "q = (1/2, 0, 1/2)": [37, 41, 54, 56, 57, 57, 72, 87, 93, 94, 112, 148, 154, 169, 199, 206, 237, 270], "q = (1/2, 1/2, 0)": [38, 43, 45, 49, 59, 61, 67, 79, 85, 110, 111, 146, 152, 153, 162, 167, 230, 264]}, "dispersion_cm-1": {"(ζ, 0, 0)": {"ζ = 0": [0, 0, 0, 31, 31, 67, 71, 78, 85, 101, 101, 139, 144, 161, 161, 196, 235, 279], "ζ = 1/4*": [21, 33, 45, 47, 47, 65, 65, 86, 86, 99, 108, 140, 146, 166, 184, 194, 235, 275], "ζ = 1/2": [38, 47, 48, 54, 57, 57, 73, 90, 92, 94, 110, 153, 154, 169, 189, 213, 237, 270], "ζ = 3/4*": [36, 38, 39, 40, 65, 67, 69, 71, 78, 97, 109, 152, 162, 164, 165, 228, 240, 276], "ζ = 1": [16, 16, 21, 21, 57, 62, 69, 69, 78, 101, 101, 146, 146, 159, 159, 241, 252, 304]}, "(ζ, ζ, 0)": {"ζ = 0": [0, 0, 0, 31, 31, 67, 71, 78, 85, 101, 101, 139, 144, 161, 161, 196, 235, 279], "ζ = 1/8*": [14, 16, 38, 39, 44, 67, 69, 81, 83, 103, 103, 139, 144, 162, 174, 193, 235, 277], "ζ = 1/4": [28, 29, 48, 49, 54, 68, 74, 83, 87, 103, 106, 144, 146, 165, 182, 185, 234, 271], "ζ = 3/8*": [35, 40, 49, 50, 58, 68, 77, 78, 83, 107, 109, 146, 150, 163, 167, 174, 231, 265], "ζ = 1/2": [38, 43, 45, 49, 59, 61, 67, 79, 85, 110, 111, 146, 152, 153, 162, 167, 230, 264]}, "(0, 0, ζ)": {"ζ = 0": [0, 0, 0, 31, 31, 67, 67, 78, 85, 101, 101, 144, 144, 161, 161, 235, 279, 287], "ζ = 1/4*": [4, 4, 16, 30, 30, 68, 68, 78, 84, 101, 101, 144, 144, 161, 161, 236, 273, 292], "ζ = 1/2": [9, 9, 27, 27, 32, 68, 68, 77, 80, 101, 101, 145, 145, 160, 160, 237, 263, 299], "ζ = 3/4*": [13, 13, 24, 24, 46, 69, 69, 71, 78, 101, 101, 146, 146, 159, 159, 240, 256, 303], "ζ = 1": [16, 16, 21, 21, 57, 62, 69, 69, 78, 101, 101, 146, 146, 159, 159, 241, 252, 304]}}, "density_of_states": {"bin_width_cm-1": 20, "percent_of_modes": [1, 9, 18, 14, 11, 9, 0, 11, 9, 4, 2, 6, 0, 5, 0, 0]}, "mean_frequency_cm-1": 115, "mean_frequency_by_element_cm-1": {"Cs": 64, "Br": 111, "F": 171}, "debye_temperature_of_the_mean_frequency_K": 221, "widest_gap_cm-1": 26, "branch_groups": [{"branches": 11, "range_cm-1": [0, 112], "kinetic_energy_percent": {"Cs": 53, "Br": 42}}, {"branches": 7, "range_cm-1": [138, 304], "kinetic_energy_percent": {"F": 77, "Br": 20}}], "zero_point_energy_meV_per_atom": 21.5, "vibrational_free_energy_meV_per_atom": {"50 K": 20, "100 K": 12, "200 K": -18, "298 K": -59, "600 K": -230, "1000 K": -515}, "vibrational_entropy_J_per_K_mol_atoms": {"50 K": 9.3, "100 K": 20.6, "200 K": 35.5, "298 K": 45.0, "600 K": 62.1, "1000 K": 74.7}, "isochoric_heat_capacity_J_per_K_mol_atoms": {"50 K": 12.7, "100 K": 19.4, "200 K": 23.2, "298 K": 24.1, "600 K": 24.7, "1000 K": 24.9}, "isochoric_specific_heat_at_298_K_J_per_g_K": 0.312, "mean_on_site_force_constant_N_per_m": {"Cs": 38, "Br": 85, "F": 35}, "rms_displacement_along_one_axis_at_298_K_Å": {"Cs": 0.157, "Br": 0.163, "F": 0.17}, "rms_displacement_along_one_axis_at_0_K_Å": {"Cs": 0.049, "Br": 0.054, "F": 0.078}, "rms_displacement_by_axis_at_298_K_Å": {"Cs": {"c": 0.155, "perpendicular to c": 0.157}, "Br": {"c": 0.162, "perpendicular to c": 0.164}, "F": {"c": 0.154, "perpendicular to c": 0.177}}}, "ground_state": {"method": "r²SCAN+rVV10", "program": "dft", "energy_above_hull_meV_per_atom": 0, "magnetic_order": "none"}, "notes_on_the_results": {"notes": ["The zone's boundary is listed only where a wave doubles the cell. The softest mode there has 74% of its kinetic energy on Cs, 13% on F and 12% on Br, and moves the atoms mostly perpendicular to c. F moves furthest."]}, "run_times": {"this_property": ["r²SCAN+rVV10 single point (6 atoms, 256 k-points): 14 s on 4 vCPUs (AMD EPYC).", "r²SCAN+rVV10 single point, 39 runs: from 7 s (6 atoms, 256 k-points) to 25 s (24 atoms, 64 k-points) on 16 vCPUs (AMD EPYC), summing to 11 min.", "r²SCAN DFPT permittivity and Born charges with their ground state (6 atoms, 100 k-points, further k-points of its own for the field's response): 11 s on 4 vCPUs (AMD EPYC).", "phonopy, phonon spectrum and thermal properties from given force constants (6 atoms): 2 s on 4 vCPUs (AMD EPYC).", "phonopy, phonon density of states from given force constants (6 atoms): 2 s on 4 vCPUs (AMD EPYC).", "phonopy, phonon dispersion from given force constants (6 atoms): 2 s on 4 vCPUs (AMD EPYC).", "Together these used 2.9 vCPU-hours."]}}